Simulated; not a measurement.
{"formula": "Ba8Rh3O", "space_group": "R-3m", "property": "Bader charges", "method": {"name": "r²SCAN+rVV10, with Bader's analysis of the density", "program": "our DFT code", "known_error": "In our tests on over 100 crystals, our DFT code's and VASP's mean charges of an element differed by 0.01 e in the median, and by about 0.3 e at most, in perchlorates, where our DFT code's match a calculation with all the electrons."}, "notes": ["Sites are numbered by element in the order of the structure's list, and are given only where an element's atoms differ by 0.05 e or more.", "A Bader charge is not an oxidation state: in a salt it's usually smaller, and in an alloy it also counts how the atoms share the space.", "Our own script averages the atoms' charges, and gives any maximum of the density on a bond between two like atoms of a non-metal or metalloid to those atoms."], "caution": "Some of these results are doubtful; see the notes after them.", "structure": {"cell": {"a": 8.628, "c": 22.105}, "sites": [["Ba", "6c", 0, 0, 0.2463], ["Ba", "18h", 0.1573, 0.8427, 0.5695], ["Rh", "9d", 0.5, 0, 0.5], ["O", "3b", 0, 0, 0.5]], "relaxed_in": "r²SCAN+rVV10", "starting_structure": "a calculated one from the Alexandria database"}, "values": {"mean_charges_e": null}, "ground_state": {"method": "r²SCAN+rVV10", "program": "our DFT code", "energy_above_hull_meV_per_atom": 44, "magnetic_order": "ferromagnetic", "kind_of_order_is_decided_in_this_method": false}, "notes_on_the_results": {"notes": ["A run for this analysis departs from the ground state's: a moment differs by 0.23 μB. So one of the two isn't converged, or they are in different states. For that reason its figures, which follow, don't count as the crystal's values.", "Bader charges, in e, as each element's mean: Ba +0.82, Rh −1.70 and O −1.47.", "Where an element's atoms differ, their charges by site are: Ba1 +0.77 and Ba2 +0.84.", "The atoms' regions have mean volumes, in Å³, of: Ba 42.2, Rh 39.7 and O 18.1.", "The remaining notes are on the crystal's structure and ground state.", "The magnetic order is undecided, since a rougher run with opposed spins, which are slight within the atomic spheres, ended near or below parallel spins and wasn't followed up. DFT often gives a metal weak moments that the real one lacks, so this one's may not be real."]}, "run_times": {"this_property": ["Our DFT code, r²SCAN+rVV10 single point with Bader charges, 2 runs (12 atoms, 6×6×6 k-mesh, spin-polarised): 86 s to 2.5 min each on 16 vCPUs (AMD EPYC)."]}}